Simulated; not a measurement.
{"formula": "Cu2HgSnSe4", "space_group": "I-42m", "property": "Bader charges", "method": {"name": "r²SCAN, with Bader's analysis of the density", "program": "our DFT code", "known_error": "In our tests on over 100 crystals, our DFT code's and VASP's mean charges of an element differed by 0.01 e in the median, and by about 0.3 e at most, in perchlorates, where our DFT code's match a calculation with all the electrons."}, "notes": ["A Bader charge is not an oxidation state: in a salt it's usually smaller, and in an alloy it also counts how the atoms share the space.", "Our own script averages the atoms' charges, and gives any maximum of the density on a bond between two like atoms of a non-metal or metalloid to those atoms.", "Electrons between the atoms, as in an electride, count as an atom's unless the density has a maximum there.", "The values leave out spin–orbit coupling.", "The remaining notes are on the crystal's structure and ground state.", "r²SCAN puts Cu's and Ag's filled d levels too high, so such a compound's gap is typically 0.6 to 1.1 eV too narrow, and can close."], "values": {"mean_charges_e": {"Cu": 0.43, "Hg": 0.41, "Sn": 1.2, "Se": -0.62}, "mean_basin_volumes_Å3": {"Cu": 15.6, "Hg": 26.6, "Sn": 22.4, "Se": 29.3}}, "structure": {"cell": {"a": 5.865, "c": 11.481}, "sites": [["Cu", "4d", 0, 0.5, 0.25], ["Hg", "2a", 0, 0, 0], ["Sn", "2b", 0, 0, 0.5], ["Se", "8i", 0.2426, 0.2426, 0.3582]], "relaxed_in": "r²SCAN", "starting_structure": "a measured one from the Crystallography Open Database"}, "ground_state": {"method": "r²SCAN", "program": "our DFT code", "energy_above_hull_meV_per_atom": 0, "magnetic_order": "none"}, "run_times": {"this_property": ["Our DFT code, r²SCAN single point with Bader charges (8 atoms, 432 k-points): 17 s on 4 vCPUs (AMD EPYC)."]}}